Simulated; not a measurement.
{"material": "amorphous Ge₂₉Sb₂₀Te₅₁", "nominal_atomic_percent": {"Ge": 29.0, "Sb": 20.0, "Te": 51.0}, "how_its_cells_were_made": "A learned potential (a NEP) cooled 6 melts of about 100 atoms (starting temperature 1200 K) at 0.7 to 6.3 K/ps, under 0.3 GPa, and another, PET-MAD, annealed them. VASP, in r²SCAN+rVV10 without spin, then relaxed each glass's atoms and volume at 0 K. The melts were cooled under a load, which was chosen to bring six trial glasses near their measured densities. So fast a quench leaves more disorder than a real glass has, and the composition may really crystallise or unmix.", "remarks": ["Some of these results are doubtful; see the notes after them."], "cell": "Number 2 of 5. One cell's values scatter about the glass's.", "atoms_in_the_cell": {"Ge": 29, "Sb": 20, "Te": 51}, "structure": {"method": "A learned potential's quench, last relaxed in r²SCAN+rVV10 by our DFT code.", "cubic_cell_side_angstrom": 14.825, "positions_angstrom": {"Ge": [[3.38, 14.18, 8.5], [7.15, 0.2, 4.73], [6.37, 14.33, 2.5], [9.72, 14.8, 11.52], [5.93, 2.42, 5.22], [11.16, 9.83, 1.47], [1.7, 8.49, 0.48], [11.15, 11.04, 3.7], [1.65, 5.57, 10.47], [2.9, 11.05, 10.87], [0.07, 4.59, 3.76], [5.28, 11.58, 11.72], [1.2, 13.67, 5.76], [0.35, 1.26, 2.87], [9.15, 4.8, 6.31], [3.41, 3.21, 5.66], [11.51, 0.14, 8.41], [11.82, 2.52, 5.66], [0.49, 12.59, 3.11], [5.63, 5.28, 7.84], [11.59, 1.09, 14.35], [4.42, 8.19, 9.85], [10.57, 13.14, 4.96], [12.77, 9.13, 13.02], [7.04, 5.14, 0.39], [7.79, 6.46, 7.62], [14.34, 12.26, 8.71], [5.28, 0.39, 13.56], [1.65, 1.55, 14.3]], "Sb": [[14.27, 8.75, 10.54], [5.62, 3.25, 1.7], [14.0, 1.27, 11.37], [13.94, 8.04, 4.38], [11.35, 2.91, 1.54], [12.28, 7.46, 2.1], [4.67, 7.6, 2.96], [9.2, 6.27, 1.62], [10.88, 5.01, 14.37], [9.29, 12.23, 7.12], [3.85, 11.46, 8.38], [9.24, 3.35, 8.65], [7.13, 10.32, 4.49], [8.3, 9.98, 9.76], [5.27, 6.56, 13.71], [4.1, 11.6, 1.59], [12.55, 6.17, 8.26], [0.34, 5.83, 6.92], [3.85, 1.43, 10.25], [8.92, 8.87, 0.27]], "Te": [[8.98, 0.24, 7.92], [4.1, 10.15, 4.24], [12.21, 2.79, 8.47], [6.81, 8.91, 7.56], [7.32, 7.52, 3.83], [12.67, 14.16, 6.22], [9.6, 0.34, 3.76], [12.53, 11.2, 14.59], [3.74, 14.37, 2.19], [13.68, 10.85, 4.55], [3.71, 14.61, 5.91], [13.89, 14.7, 13.85], [2.76, 14.66, 12.37], [0.67, 3.37, 12.55], [4.74, 5.54, 10.3], [7.13, 12.58, 10.1], [14.11, 3.32, 1.37], [6.46, 0.91, 11.18], [1.35, 11.25, 0.75], [13.2, 14.08, 2.44], [7.46, 1.26, 0.76], [6.01, 12.62, 13.97], [6.4, 9.15, 11.75], [14.51, 2.36, 5.33], [8.48, 3.9, 13.37], [2.69, 8.68, 11.96], [13.56, 5.98, 10.96], [9.82, 14.04, 14.16], [11.46, 5.34, 5.26], [6.14, 2.7, 7.88], [2.84, 5.58, 14.66], [0.77, 14.68, 8.35], [7.52, 11.95, 2.1], [10.3, 8.17, 12.76], [5.21, 8.91, 0.47], [6.65, 12.86, 6.21], [1.59, 7.72, 8.58], [8.98, 5.93, 9.89], [1.44, 11.13, 6.98], [1.26, 3.73, 8.53], [4.07, 5.85, 5.88], [11.39, 2.33, 11.97], [2.5, 3.64, 3.13], [8.04, 3.72, 4.24], [4.12, 3.02, 14.09], [0.46, 11.9, 11.22], [1.45, 7.52, 2.98], [12.39, 9.04, 8.39], [10.01, 9.54, 5.48], [11.76, 13.3, 10.41], [14.02, 7.37, 14.71]]}}, "density": {"method": "The volume that VASP's r²SCAN+rVV10 gave after the learned potential's quench.", "known_error": "It was about 4% under the measured density in 32 chalcogenide glasses and films.", "g_per_cm3": 5.63}, "thermal_conductivity": {"method": "Calculated by the harmonic theory of Allen and Feldman, in r²SCAN+rVV10 without spin, by our plane-wave PAW DFT code. That relaxed the cell's atoms again at its volume, to 0.003 eV/Å, and found its force constants by perturbation theory, at 300 eV and Γ. They were interpolated to 4×4×4 wavevectors, with the long-ranged forces of the Born charges. A mode's diffusivity sums its couplings to the others by the heat flux, and we gave that sum's delta function a Gaussian's standard deviation of 0.3 meV, which is four spacings of the lower half of the modes. The modes have Bose–Einstein statistics, and the structure is frozen at every temperature. Anharmonicity, the long free paths of sound waves, any electrons' heat and a film's interfaces are left out.", "known_error": "It usually reads low, and it failed its check on changes. For about 35 chalcogenide glasses and films at room temperature, it gave a median of about 0.75 of the measured value, and 0.6 to 1.15 for eight in ten. Most bulk selenides read about 0.7, as did Ge₂Sb₂Te₅, the best-measured film, while one laboratory's films and two Te-rich glasses mostly read high. It followed the changes among bulk Ge–Ga–Se glasses, but among like tellurides it did worse than assuming none. Other temperatures are unchecked, and many such glasses soften or crystallise below 600 K.", "cautions": ["Some of these results are doubtful; see the notes after them."], "at_300_k_w_per_m_k": 0.141, "along_x_y_and_z_at_300_k_w_per_m_k": [0.152, 0.147, 0.123], "by_temperature_w_per_m_k": {"100 K": 0.132, "150 K": 0.137, "200 K": 0.139, "250 K": 0.14, "300 K": 0.141, "400 K": 0.141, "500 K": 0.142, "600 K": 0.142}, "notes_on_the_results": {"cautions": ["In this cell, some interpolated modes away from Γ are imaginary, and are left out."]}}, "dielectric_response": {"method": "Perturbation theory in r²SCAN+rVV10 by our DFT code, on one shifted k-point, with the ions' part from the harmonic modes at Γ. One soft mode can dominate that part in a cell.", "known_error": "These weren't checked against measurements, and defect levels in a quenched cell's gap can inflate them. In 99 chalcogenide cells the electronic constant was a median 6% above that of a method in VASP, and the static one 9%. In this cell, the program warned that the k-points may be too few for this response.", "electronic_dielectric_constant": 18.8, "static_dielectric_constant": 31.3, "mean_born_charges_e": {"Ge": 1.91, "Sb": 1.87, "Te": -1.82}}, "notes_on_the_results": {"remarks": ["2 of the 6 melts showed Bragg peaks at first, and ended amorphous only when cooled again, faster.", "1 of the 6 melts ended with crystallites or stacked layers, and is left out."]}, "run_times": ["r²SCAN+rVV10 relaxation, perturbation theory with a field and Allen–Feldman sums in our DFT code (100 atoms): 3,137 s on 16 vCPUs (AMD EPYC)."]}